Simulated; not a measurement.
{"material": "I4/mcm V₅Si₃(110) on P4₂/nmc Nb₄O₅(100)", "family": "joints between two conductors", "design": {"substrate": "Nb4O5", "film": "V5Si3", "fit": 1}, "method": "One abrupt interface between two stoichiometric slabs in vacuum, at 0 K, with the film strained to the substrate. Indices are on the axes of each space group's standard setting. Each crystal was relaxed beforehand in r²SCAN+rVV10 in VASP. The learned potential PET-MAD ranked its faces and endings, and with D3 chose the arrangement, and but for magnetic metals and some other magnets set the film's thinning and inner displacements and each slab's far face, which DFT holds as they are. r²SCAN+rVV10 in our DFT code (PAW, 480 eV, dipole correction) relaxed up to 6 Å on each side of the interface, and the same atoms of each slab alone, for up to three pairs of endings. The values are those of the pair with the highest work of separation less the cost of its two cuts, which is the potential's less what the bare slabs gain in DFT.", "check_against_measurements": {"summary": "The works were compared with published values for 30 pairs. The 6 pairs of solid elements, whose values rest on estimated surface energies, were 0.27 J/m² off (root mean square), but the 24 of a metal on a carbide, nitride or boride, mostly measured as liquid drops and then raised by 28% (the median by which the solid metals' calculated surface energies exceed their liquids' measured surface tensions), were 1.3 J/m² too high on average, and their differences hardly beat predicting none (1.15 against 1.26 J/m²). The work functions of 41 faces, nearly all of elements, were 0.31 eV off, and 0.11 eV too low on average. Works between other compounds, and the distance, are unchecked. About a fifth of the library was added after this comparison: most of its magnets, ordered alloys and semimetals, every crystal of over 24 atoms, and those with Pr, Nd or a noble gas.", "properties": {"work of separation": {"bar": "missed, with an error in a change of 1.18 J/m², against a bar of 0.45 and 1.44 for predicting no change", "least_change_taken_as_resolved": "1.45 J/m²"}, "contact potential": {"bar": "missed, with an error in a change of 0.41 eV, against a bar of 0.30 and 0.82 for predicting no change", "least_change_taken_as_resolved": "0.45 eV"}}}, "warnings": ["Nothing tests how far the two crystals would react in time, or whether this interface could be grown. Other faces, endings or oxygen contents can give very different values."], "caution": "Some of these results are doubtful; see the notes after them.", "substrate": {"formula": "Nb4O5", "space_group": "P4_2/nmc", "lattice_lengths_A": [6.645, 6.645, 4.8], "face": "(100)", "cells_in_the_ending": 1, "outer_planes_before_relaxing": "Nb₂O, NbO₂ at 1.4 Å, NbO₂ at 1.9 Å", "on_the_relaxed_bare_face": "each element's outermost atom lies at a depth of 0.0 Å for O and 1.1 Å for Nb", "bare_work_function_eV": 4.24}, "film": {"formula": "V5Si3", "space_group": "I4/mcm", "lattice_lengths_A": [9.34, 9.34, 4.69], "face": "(110)", "cells_in_the_ending": 1, "outer_planes_before_relaxing": "Si₂, V₂Si at 1.0 Å, V₂ at 2.0 Å", "on_the_relaxed_bare_face": "each element's outermost atom lies at a depth of 0.0 Å for Si and 1.0 Å for V", "note": "The lattice lengths are the unstrained crystal's, and the bare levels the strained film's.", "bare_work_function_eV": 4.92}, "fit": "2 cells of V₅Si₃(110) on 2 of Nb₄O₅(100), with [001] along [001], in 63.8 Å² and 136 atoms; the film is strained by +2.3% and +0.6% in the plane and −0.5% along its normal", "values": {"work_of_separation_J_per_m2": 4.01, "shortest_distance_across_A": 1.97, "contact_potential_eV": 0.68}, "standard_errors": {"work_of_separation_J_per_m2": 0.01, "contact_potential_eV": 0.09, "shortest_distance_across_A": 0.04}, "definitions": {"work_of_separation_J_per_m2": "The energy to part the interface into two relaxed slabs, with the film still strained.", "shortest_distance_across_A": "The shortest distance between an atom of the substrate and one of the film.", "contact_potential_eV": "The film's work function less the substrate's, on the bare faces that join.", "standard_errors": "Rough allowances for tied endings, a field in a slab, charge in r²SCAN's bands or a semimetal's gap on the k-mesh. They aren't statistical, and leave out the method's own error."}, "search": ["the learned potential PET-MAD, with D3's dispersion, relaxed 72 placings of 9 pairs of endings, and has a work of separation of 4.20 J/m² for this one", "Nb₄O₅ ends, before relaxing and in one cell of its face, in Nb₂O, NbO₂ at 1.4 Å, NbO₂ at 1.9 Å", "V₅Si₃ ends, before relaxing and in one cell of its face, in Si₂, V₂Si at 1.0 Å, V₂ at 2.0 Å"], "other_endings": ["in the same DFT with V₅Si₃ ending in Si, V₂Si at 1.0 Å, V₂ at 2.0 Å (the cut goes through a plane of Si₂, and leaves it partly filled, with Si), which ranks 0.11 J/m² behind: contact potential +0.49 eV and work of separation 4.00 J/m², with a bare work function of 4.73 eV for V₅Si₃ and Si–O nearest across (its joined cell's furthest atom, of Si, moved 2.28 Å; less sure, for a rearranged joined cell and a rearranged bare slab)", "in the same DFT with V₅Si₃ ending in V₂Si, V₂ at 1.0 Å, V₂Si₂ at 2.3 Å, which ranks 0.33 J/m² behind: contact potential −0.22 eV and work of separation 3.65 J/m², with a bare work function of 4.02 eV for V₅Si₃ and V–O nearest across (its joined cell's furthest atom, of O, moved 0.82 Å; less sure, for a rearranged bare slab)", "another pair of endings ties with the first, in this ranking or in the potential's alone, so its values could have come first"], "bonding": "shortest distance across 1.97 Å (V–O, the film's atom first); contacts within 1.17 times their covalent radii and 0.7 Å of both atoms' shortest: V–O 6.3 per nm² at 1.97–2.10 Å, Si–Nb 21.9 per nm² at 2.53–2.75 Å, V–Nb 3.1 per nm² at 3.16 Å", "structure": {"cell_A": [[4.8, 0.0, 0.0], [0.0, 13.29, 0.0], [0.0, 0.0, 38.4]], "symbols": "Nb O O O O Nb Nb Nb O Nb O O O O Nb Nb Nb O Nb O O O O Nb Nb Nb O Nb O O O O Nb Nb Nb O Nb O O O O Nb Nb Nb O Nb O O O O Nb Nb Nb O Nb O O O O Nb Nb Nb O Nb O O O O Nb Nb Nb O V V Si V V V V Si Si V V Si V V Si Si V V Si V V V V Si Si V V Si V V Si Si V V Si V V V V Si Si V V Si V V Si Si V V Si V V V V Si Si V V Si V V Si Si", "substrate_atoms": 72, "positions_from_the_learned_potential_A": [[3.83, 3.32, 6.93], [4.72, 1.56, 6.61], [4.73, 5.09, 6.6], [2.4, 1.93, 7.08], [2.4, 4.71, 7.08], [3.42, 0.0, 7.21], [1.03, 5.3, 8.42], [1.03, 1.34, 8.43], [0.03, 3.32, 8.55], [3.41, 0.0, 9.82], [2.41, 1.88, 9.9], [2.41, 4.76, 9.9], [0.01, 1.43, 10.36], [0.01, 5.21, 10.36], [3.79, 3.32, 10.5], [1.42, 4.68, 11.8], [1.42, 1.96, 11.8], [2.4, 0.0, 11.8], [3.82, 3.32, 13.15], [0.0, 1.42, 13.21], [0.0, 5.23, 13.21], [2.4, 1.9, 13.66], [2.4, 4.74, 13.71], [3.36, 13.29, 13.7], [1.01, 5.27, 15.16], [0.98, 1.38, 15.05], [4.73, 3.36, 15.23], [3.32, 13.29, 16.33], [2.48, 2.01, 16.33], [2.47, 4.76, 16.59], [4.73, 1.43, 16.91], [0.03, 5.2, 17.1], [3.87, 3.33, 17.21], [1.56, 5.18, 18.54], [1.53, 1.57, 18.1], [1.08, 13.29, 19.28], [3.83, 9.97, 6.93], [4.72, 8.2, 6.61], [4.73, 11.73, 6.6], [2.4, 8.58, 7.08], [2.4, 11.35, 7.08], [3.42, 6.64, 7.21], [1.03, 11.95, 8.42], [1.03, 7.98, 8.43], [0.03, 9.96, 8.55], [3.41, 6.65, 9.82], [2.41, 8.53, 9.9], [2.41, 11.41, 9.9], [0.01, 8.08, 10.36], [0.01, 11.86, 10.36], [3.79, 9.97, 10.5], [1.42, 11.33, 11.8], [1.42, 8.61, 11.8], [2.4, 6.64, 11.8], [3.82, 9.97, 13.15], [0.0, 8.06, 13.21], [0.0, 11.87, 13.21], [2.39, 8.55, 13.72], [2.4, 11.39, 13.66], [3.38, 6.64, 13.75], [0.98, 11.91, 15.05], [1.01, 8.01, 15.16], [4.73, 9.93, 15.23], [3.42, 6.64, 16.52], [2.46, 8.52, 16.59], [2.48, 11.27, 16.33], [0.03, 8.08, 17.1], [4.73, 11.86, 16.91], [3.87, 9.96, 17.21], [1.53, 11.71, 18.1], [1.56, 8.11, 18.54], [3.19, 6.64, 18.93], [3.81, 12.1, 31.66], [3.81, 1.18, 31.66], [1.41, 13.28, 31.8], [1.4, 2.26, 30.69], [1.41, 11.02, 30.68], [0.21, 13.28, 29.51], [2.6, 13.28, 29.5], [3.81, 11.1, 29.49], [3.8, 2.18, 29.49], [1.41, 10.96, 28.19], [1.4, 2.33, 28.19], [1.4, 13.29, 27.32], [3.8, 1.33, 27.18], [3.81, 11.96, 27.18], [0.2, 9.96, 26.22], [2.6, 9.96, 26.22], [1.41, 11.95, 25.24], [1.4, 1.33, 25.24], [3.8, 13.29, 25.11], [3.81, 2.34, 24.26], [3.81, 10.94, 24.26], [2.57, 13.28, 23.03], [0.22, 13.29, 22.98], [1.41, 11.06, 22.99], [1.42, 2.22, 22.99], [3.85, 10.96, 21.72], [3.85, 2.32, 21.72], [3.72, 13.29, 20.86], [1.45, 1.28, 20.77], [1.46, 12.0, 20.76], [0.24, 3.19, 19.69], [2.69, 3.15, 19.7], [1.41, 5.45, 31.66], [1.41, 7.83, 31.66], [3.81, 6.64, 31.8], [3.8, 8.91, 30.69], [3.81, 4.37, 30.68], [2.61, 6.64, 29.51], [0.2, 6.64, 29.5], [1.41, 4.45, 29.49], [1.4, 8.83, 29.49], [3.81, 4.31, 28.19], [3.8, 8.97, 28.19], [3.8, 6.64, 27.32], [1.4, 7.97, 27.18], [1.41, 5.31, 27.18], [2.6, 3.32, 26.22], [0.2, 3.32, 26.22], [3.81, 5.31, 25.24], [3.8, 7.97, 25.24], [1.4, 6.64, 25.11], [1.4, 8.95, 24.24], [1.39, 4.33, 24.24], [0.17, 6.64, 22.92], [2.56, 6.64, 22.84], [3.78, 4.47, 22.9], [3.79, 8.81, 22.9], [1.43, 4.34, 21.58], [1.43, 8.94, 21.58], [1.16, 6.64, 20.71], [3.77, 7.95, 20.49], [3.77, 5.34, 20.48], [2.69, 10.13, 19.7], [0.24, 10.1, 19.69]], "relaxed_positions_A": [[3.83, 3.32, 6.93], [4.72, 1.56, 6.61], [4.73, 5.09, 6.6], [2.4, 1.93, 7.08], [2.4, 4.71, 7.08], [3.42, 0.0, 7.21], [1.03, 5.3, 8.42], [1.03, 1.34, 8.43], [0.03, 3.32, 8.55], [3.41, 0.0, 9.82], [2.41, 1.88, 9.9], [2.41, 4.76, 9.9], [0.01, 1.43, 10.36], [0.01, 5.21, 10.36], [3.79, 3.32, 10.5], [1.42, 4.68, 11.8], [1.42, 1.96, 11.8], [2.4, 0.0, 11.8], [3.82, 3.32, 13.15], [0.0, 1.42, 13.21], [0.0, 5.23, 13.21], [2.41, 1.89, 13.68], [2.4, 4.74, 13.72], [3.36, 13.29, 13.72], [1.01, 5.3, 15.15], [0.99, 1.38, 15.07], [4.76, 3.33, 15.22], [3.41, 13.29, 16.39], [2.5, 2.01, 16.35], [2.45, 4.8, 16.61], [4.78, 1.47, 16.97], [0.03, 5.23, 17.06], [3.85, 3.39, 17.22], [1.55, 5.2, 18.54], [1.61, 1.5, 18.11], [1.08, 13.29, 19.33], [3.83, 9.97, 6.93], [4.72, 8.2, 6.61], [4.73, 11.73, 6.6], [2.4, 8.58, 7.08], [2.4, 11.35, 7.08], [3.42, 6.64, 7.21], [1.03, 11.95, 8.42], [1.03, 7.98, 8.43], [0.03, 9.96, 8.55], [3.41, 6.65, 9.82], [2.41, 8.53, 9.9], [2.41, 11.41, 9.9], [0.01, 8.08, 10.36], [0.01, 11.86, 10.36], [3.79, 9.97, 10.5], [1.42, 11.33, 11.8], [1.42, 8.61, 11.8], [2.4, 6.64, 11.8], [3.82, 9.97, 13.15], [0.0, 8.06, 13.21], [0.0, 11.87, 13.21], [2.4, 8.55, 13.72], [2.41, 11.4, 13.68], [3.39, 6.64, 13.76], [0.99, 11.91, 15.07], [1.01, 7.99, 15.15], [4.76, 9.96, 15.22], [3.42, 6.64, 16.48], [2.45, 8.49, 16.61], [2.5, 11.28, 16.35], [0.03, 8.06, 17.06], [4.78, 11.82, 16.97], [3.85, 9.9, 17.21], [1.61, 11.79, 18.11], [1.55, 8.09, 18.54], [3.17, 6.64, 18.98], [3.78, 12.1, 31.69], [3.78, 1.19, 31.69], [1.38, 13.29, 31.82], [1.37, 2.27, 30.71], [1.37, 11.02, 30.71], [0.17, 13.29, 29.53], [2.56, 13.29, 29.53], [3.77, 11.1, 29.51], [3.77, 2.19, 29.51], [1.37, 10.96, 28.22], [1.37, 2.33, 28.22], [1.36, 13.29, 27.35], [3.77, 1.33, 27.2], [3.77, 11.96, 27.21], [0.17, 9.97, 26.25], [2.57, 9.97, 26.25], [1.37, 11.95, 25.27], [1.37, 1.33, 25.26], [3.77, 13.29, 25.13], [3.76, 2.34, 24.27], [3.76, 10.95, 24.27], [2.53, 13.29, 23.05], [0.17, 13.29, 23.0], [1.37, 11.06, 23.01], [1.37, 2.23, 23.01], [3.8, 10.94, 21.71], [3.8, 2.35, 21.71], [3.67, 13.29, 20.9], [1.38, 1.29, 20.79], [1.38, 12.0, 20.79], [0.2, 3.19, 19.65], [2.67, 3.16, 19.69], [1.38, 5.46, 31.69], [1.38, 7.83, 31.69], [3.78, 6.64, 31.82], [3.77, 8.91, 30.71], [3.77, 4.38, 30.71], [2.57, 6.64, 29.53], [0.16, 6.64, 29.53], [1.37, 4.46, 29.51], [1.37, 8.83, 29.51], [3.77, 4.32, 28.22], [3.77, 8.98, 28.22], [3.76, 6.65, 27.35], [1.37, 7.97, 27.2], [1.37, 5.32, 27.21], [2.57, 3.32, 26.25], [0.17, 3.32, 26.25], [3.77, 5.31, 25.27], [3.77, 7.98, 25.26], [1.37, 6.64, 25.13], [1.37, 8.95, 24.26], [1.37, 4.34, 24.27], [0.13, 6.64, 22.96], [2.52, 6.65, 22.88], [3.76, 4.47, 22.92], [3.76, 8.82, 22.92], [1.37, 4.33, 21.57], [1.37, 8.96, 21.57], [1.11, 6.64, 20.73], [3.71, 7.94, 20.53], [3.71, 5.35, 20.53], [2.67, 10.13, 19.69], [0.2, 10.1, 19.65]], "largest_force_eV_per_A": 0.056}, "notes_on_the_results": {"warnings": ["The joined cell has rearranged, moving an atom of O in Nb₄O₅ by 1.6 Å, and another search could end elsewhere.", "Alone, the slab of Nb₄O₅ has rearranged, moving an atom of O by 1.3 Å, much as in the joined cell. Its bare levels are that slab's, and the work is measured against it."]}, "run_times": ["structure search with the learned potential PET-MAD and D3 (136 atoms): 449 s on 16 vCPUs (AMD EPYC).", "r²SCAN+rVV10 relaxation of a slab in our DFT code, 7 runs (64 to 136 atoms): 73 to 961 s each on 16 vCPUs (AMD EPYC, Intel Xeon).", "r²SCAN+rVV10 single point of a slab in our DFT code, 3 runs (136 atoms): 207 to 331 s each on 60 vCPUs (AMD EPYC, Intel Xeon).", "r²SCAN+rVV10 single point of a slab in our DFT code, 4 runs (64 to 72 atoms): 66 to 112 s each on 16 vCPUs (AMD EPYC, Intel Xeon)."]}